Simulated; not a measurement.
{"formula": "CaNiO3", "space_group": "P6_3mc", "property": "relaxed structure and formation energy", "method": {"name": "r²SCAN", "program": "dft", "known_error": "On oxides and halides in our tests, it missed measured formation enthalpies by 0.07 eV per atom and volumes by 1% on average. Its competing phases and elements may have used any of our builds. Put on one zero, their energies agreed within 0.13 meV per atom in nine of ten, but about one magnetic run in fifty ended in another state."}, "notes": ["The hull is built from a list of measured and predicted phases of these elements, in the same method. Most of those were relaxed by a learned potential and then loosely by DFT, which in a few left the potential's cell as it was.", "In our tests the cohesive energies of 22 transition metals missed by 0.4 eV per atom on average, and a compound carries its elements' errors in proportion.", "The formation energy is relative to fcc Ca, ferromagnetic fcc Ni and O₂ molecules.", "The relaxed crystal is itself among the listed phases, one from the Materials Project.", "The gap in r²SCAN is typically 20 to 30% too narrow, by our tests."], "caution": "Some of these results are doubtful; see the notes after them.", "values": {"formation_energy_eV_per_atom": -1.87, "energy_above_hull_meV_per_atom": 55, "cohesive_energy_eV_per_atom": 4.92, "band_gap_eV": 1.68, "gap_is_direct": false, "least_direct_gap_eV": 1.91, "density_g_per_cm3": 4.34, "volume_Å3_per_atom": 11.22, "magnetic_order": "none", "dimensions_of_bonding": 3, "is_polar": true, "nearest_neighbours_Å": {"Ni–O": 1.84, "Ca–O": 2.41}, "neighbours": {"Ca": "9 O (3 at 2.41 and 6 at 2.67 Å)", "Ni": "6 O (3 at 1.84 and 3 at 1.86 Å) [NiO₆ octahedron, angles 82 to 97°]", "O": "2 Ni at 1.84 and 1.86 Å (80° apart) and 3 Ca (1 at 2.41 and 2 at 2.67 Å)"}, "shortest_distances_of_other_pairs_Å": {"Ni–Ni": 2.39, "Ca–Ni": 3.07, "Ca–Ca": 3.84}, "lowest_mixture_of_other_formulas": [{"formula": "Ca2Ni3O8", "space_group": "C2/m", "share_of_atoms": 0.78, "formation_energy_eV_per_atom": -1.699, "structure_is_from": "the Materials Project"}, {"formula": "Ca4NiO6", "space_group": "R-3c", "share_of_atoms": 0.22, "formation_energy_eV_per_atom": -2.64, "structure_is_by_analogy": true}], "energy_above_that_mixture_meV_per_atom": 36}, "structure": {"cell": {"a": 5.204, "c": 4.785}, "sites": [["Ca", "2b", "1/3", "2/3", 0], ["Ni", "2a", 0, 0, 0.1336], ["O", "6c", 0.1568, 0.8432, 0.3797]], "relaxed_in": "r²SCAN", "before_relaxation": {"source": "a calculated one from the Materials Project", "space_group": "P6_3mc", "cell": {"a": 5.195, "c": 4.789}, "sites": [["Ca", "2b", "1/3", "2/3", 0], ["Ni", "2a", 0, 0, 0.22], ["O", "6c", 0.1592, 0.8408, 0.4683]]}}, "notes_on_the_results": {"notes": ["DFT reaches this structure both by itself and after a learned potential has taken the relaxation's first steps. No distortion of lower symmetry was looked for, except any that an order of spins or orbitals brings, so the crystal may be unstable against one.", "The crystal's relaxation moved far from the starting structure.", "Through its 9 O, Ca shares faces with 3 Ni, edges with 6 Ca and 3 Ni, and corners with 6 Ca and 3 Ni. Through its 6 O, Ni shares faces with 3 Ca and 2 Ni, edges with 3 Ca, and corners with 3 Ca.", "The crystal lies 55 meV per atom above another structure of this formula, one from our own calculations in space group P6_322. That structure has a formation energy of −1.924 eV per atom and 12.2 Å³ per atom, and is listed with 10 atoms in its primitive cell. On its own mesh of k-points, that structure's gap is 1.9 eV in r²SCAN.", "No moments survive from a start with parallel spins.", "The band gap is indirect, from Γ to a point near k = (0.5, 0, 0.41). The least direct gap lies at a point near k = (0.5, 0, 0.26). Here k is in the reciprocal axes of the conventional cell."]}, "run_times": {"relaxation_and_ground_state": ["The learned potential PET-OMat, first guess at the structure, which DFT may not use (10 atoms): 9 s on 4 vCPUs (Intel Xeon).", "r²SCAN single point, 3 runs (10 atoms): from 7 s (392 k-points) to 14 s (5×5×5 k-mesh, spin-polarised) on 4 vCPUs (Intel Xeon), summing to 31 s.", "r²SCAN relaxation, 2 runs (10 atoms): 7 s (4×4×4 k-mesh, 6 steps) and 9 s (5×5×5 k-mesh, 7 steps) on 4 vCPUs (Intel Xeon).", "r²SCAN single point with band energies, 2 runs (10 atoms, 5×5×5 k-mesh): 7 s (bands at 21 k-points) and 11 s (bands at 69 k-points) on 4 vCPUs (Intel Xeon).", "Together these used 4.9 vCPU-minutes."]}}